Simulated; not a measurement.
{"series": "Ga through openings in monolayer 1H-WS₂", "what_changes": "the opening", "about": "These values are gathered from the members' own records, and the series may have further members that aren't given here. A pair of members is compared in the methods that have both. The methods disagree on it if two put it in opposite orders, each by more than any stated margin, and it's otherwise too close to tell if one is within that margin. Signs are counted likewise. A percentage is null where the mean size is within the margin. Agreement between methods doesn't show that they're right.", "quantities": [{"quantity": "the barrier for one neutral atom to pass through, from where it lands on the upper face (0 where it falls into the opening; a low one can hide a deep trap, as it leaves out the energy to get away), in eV", "methods_and_checks": ["Plane-wave PAW DFT in our DFT code, on a neutral, free-standing sheet. r²SCAN+rVV10 (in TaS₂ and NbS₂, rev-vdW-DF2) relaxed the minima and paths, which the learned potential PET-MAD-S 1.6 proposed, and the other functionals are single points at its structures. The barriers are unchecked, as we found no measured one for a metal's passage through a known opening. Against related measurements, mostly on supported sheets or bulk crystals, r²SCAN+rVV10 missed two of our marks. Taking a top under the free atom's energy plus 0.3 eV as passable, it gave 4 of 5 reported outcomes (3 of them inferred with DFT's help), but not the only one that was blocked, Au at bilayer silica. For K on graphene it gave a binding 46% (0.46 eV) stronger, and a height just over 7% lower, than those on graphite, against marks of 25% and 7%. It met our marks on 6 bond lengths in graphene's holes (1.2% off on average; 4 are EXAFS fits of N-doped carbon powders) and on adatoms' sites and magnetism (5 of 6 right, but not Co's site). The search can miss a lower path or minimum. A second one, with other random starts and twice the effort, moved 5 of 58 random cases' barriers by over 0.1 eV: one down by 0.4 eV (53%), and four up by 8 to 14%. Another learned potential led DFT to a barrier over 0.1 eV lower in 2 of 27 (by 4 to 5%), and to such a deeper minimum in 1 of 28 (by 7% of its binding). Cells about twice as large moved 10 barriers by 0.05 eV on average (1.5% of their mean, but 45% of the smallest), and their binding energies by up to 7%, though the cases that depend most on the k-mesh weren't among them. In 4 cases VASP, on the same structures, differed by up to 0.02 eV in the barrier (at most 8%) and up to 0.13 eV in the binding energy (29% of that one)."], "members": [{"member": "O in place of one S of the upper face", "r²SCAN+rVV10": 5.77, "HSE06+rVV10": 5.74, "rev-vdW-DF2": 5.97, "RPBE": 5.86}, {"member": "no defect", "r²SCAN+rVV10": 5.61, "HSE06+rVV10": 5.56, "rev-vdW-DF2": 5.87, "RPBE": 6.06}, {"member": "one S vacancy in the upper face", "r²SCAN+rVV10": 5.59, "HSE06+rVV10": 5.75, "rev-vdW-DF2": 5.86, "RPBE": 6.0}, {"member": "one W vacancy", "note": "From above the atom relaxes as far as it does from below, so no barrier was found on the way in. What holds it back is the depth of its minimum. In r²SCAN+rVV10 the opening holds the atom 4.3 eV more tightly than the perfect sheet does, so getting away costs more than passing.", "r²SCAN+rVV10": 0.0}, {"member": "two S vacancies, one in each face and as close as they can be", "r²SCAN+rVV10": 3.59, "HSE06+rVV10": 3.51, "rev-vdW-DF2": 3.88, "RPBE": 4.13}, {"member": "two neighbouring S vacancies in the upper face", "r²SCAN+rVV10": 3.87, "HSE06+rVV10": 3.96, "rev-vdW-DF2": 4.15, "RPBE": 4.39}, {"member": "a vacancy of one W and three of its S neighbours (cut from the upper face)", "note": "A trap lies on the path, out of which the atom has to climb about 0.8 eV in r²SCAN+rVV10, more than the barrier from above. On the way from below the atom meets a trap, out of which it has to climb about 0.8 eV in r²SCAN+rVV10, more than the barrier from that side. In r²SCAN+rVV10 the opening holds the atom 2.1 eV more tightly than the perfect sheet does, so getting away costs more than passing.", "r²SCAN+rVV10": 0.37, "HSE06+rVV10": 0.3, "rev-vdW-DF2": 0.51, "RPBE": 0.64}, {"member": "two neighbouring empty S columns", "r²SCAN+rVV10": 1.79, "HSE06+rVV10": 1.83, "rev-vdW-DF2": 2.27, "RPBE": 2.53}, {"member": "a vacancy of one W and all its six S neighbours", "note": "From above the atom relaxes as far as it does from below, so no barrier was found on the way in. What holds it back is the depth of its minimum. In r²SCAN+rVV10 the opening holds the atom 5.6 eV more tightly than the perfect sheet does, so getting away costs more than passing. ", "r²SCAN+rVV10": 0.0}], "agreement": {"margin": 0.1, "all methods": {"on_each_member's_sign": {"agree": 7, "disagree": 0}, "on_each_pair's_order": {"agree": 18, "disagree": 2, "too_close_to_tell": 1}}, "HSE06+rVV10 against r²SCAN+rVV10": {"on_each_member's_sign": {"agree": 7, "disagree": 0}, "on_each_pair's_order": {"agree": 19, "disagree": 0, "too_close_to_tell": 2}, "mean_difference": 0.00857, "mean_absolute_difference_as_percent_of_the_mean_size": 2.0, "mean_absolute_difference_in_changes_between_members_as_percent_of_their_mean_size": 4.4}, "rev-vdW-DF2 against r²SCAN+rVV10": {"on_each_member's_sign": {"agree": 7, "disagree": 0}, "on_each_pair's_order": {"agree": 19, "disagree": 0, "too_close_to_tell": 2}, "mean_difference": 0.274, "mean_absolute_difference_as_percent_of_the_mean_size": 7.2, "mean_absolute_difference_in_changes_between_members_as_percent_of_their_mean_size": 4.7}, "RPBE against r²SCAN+rVV10": {"on_each_member's_sign": {"agree": 7, "disagree": 0}, "on_each_pair's_order": {"agree": 18, "disagree": 2, "too_close_to_tell": 1}, "mean_difference": 0.431, "mean_absolute_difference_as_percent_of_the_mean_size": 11.4, "mean_absolute_difference_in_changes_between_members_as_percent_of_their_mean_size": 10.1}}}, {"quantity": "the atom's binding energy in the deepest minimum that was found at the opening with the sheet's atoms in their places, from the free atom (positive where it binds), in eV", "methods_and_checks": ["Plane-wave PAW DFT in our DFT code, on a neutral, free-standing sheet. r²SCAN+rVV10 (in TaS₂ and NbS₂, rev-vdW-DF2) relaxed the minima and paths, which the learned potential PET-MAD-S 1.6 proposed, and the other functionals are single points at its structures. The barriers are unchecked, as we found no measured one for a metal's passage through a known opening. Against related measurements, mostly on supported sheets or bulk crystals, r²SCAN+rVV10 missed two of our marks. Taking a top under the free atom's energy plus 0.3 eV as passable, it gave 4 of 5 reported outcomes (3 of them inferred with DFT's help), but not the only one that was blocked, Au at bilayer silica. For K on graphene it gave a binding 46% (0.46 eV) stronger, and a height just over 7% lower, than those on graphite, against marks of 25% and 7%. It met our marks on 6 bond lengths in graphene's holes (1.2% off on average; 4 are EXAFS fits of N-doped carbon powders) and on adatoms' sites and magnetism (5 of 6 right, but not Co's site). The search can miss a lower path or minimum. A second one, with other random starts and twice the effort, moved 5 of 58 random cases' barriers by over 0.1 eV: one down by 0.4 eV (53%), and four up by 8 to 14%. Another learned potential led DFT to a barrier over 0.1 eV lower in 2 of 27 (by 4 to 5%), and to such a deeper minimum in 1 of 28 (by 7% of its binding). Cells about twice as large moved 10 barriers by 0.05 eV on average (1.5% of their mean, but 45% of the smallest), and their binding energies by up to 7%, though the cases that depend most on the k-mesh weren't among them. In 4 cases VASP, on the same structures, differed by up to 0.02 eV in the barrier (at most 8%) and up to 0.13 eV in the binding energy (29% of that one)."], "members": [{"member": "O in place of one S of the upper face", "r²SCAN+rVV10": 1.34, "HSE06+rVV10": 1.38, "rev-vdW-DF2": 1.22, "RPBE": 0.51}, {"member": "no defect", "r²SCAN+rVV10": 0.96, "HSE06+rVV10": 1.0, "rev-vdW-DF2": 0.89, "RPBE": 0.3}, {"member": "one S vacancy in the upper face", "r²SCAN+rVV10": 2.28, "HSE06+rVV10": 2.45, "rev-vdW-DF2": 2.19, "RPBE": 1.59}, {"member": "one W vacancy", "r²SCAN+rVV10": 5.23, "HSE06+rVV10": 5.81, "rev-vdW-DF2": 4.42, "RPBE": 3.83}, {"member": "two S vacancies, one in each face and as close as they can be", "r²SCAN+rVV10": 2.22, "HSE06+rVV10": 2.38, "rev-vdW-DF2": 2.15, "RPBE": 1.55}, {"member": "two neighbouring S vacancies in the upper face", "r²SCAN+rVV10": 2.33, "HSE06+rVV10": 2.49, "rev-vdW-DF2": 2.21, "RPBE": 1.61}, {"member": "a vacancy of one W and three of its S neighbours (cut from the upper face)", "r²SCAN+rVV10": 3.07, "HSE06+rVV10": 3.21, "rev-vdW-DF2": 2.68, "RPBE": 2.14}, {"member": "two neighbouring empty S columns", "r²SCAN+rVV10": 2.63, "HSE06+rVV10": 2.83, "rev-vdW-DF2": 2.51, "RPBE": 1.95}, {"member": "a vacancy of one W and all its six S neighbours", "r²SCAN+rVV10": 6.54, "HSE06+rVV10": 6.66, "rev-vdW-DF2": 6.23, "RPBE": 5.75}], "agreement": {"margin": 0.1, "all methods": {"on_each_member's_sign": {"agree": 9, "disagree": 0}, "on_each_pair's_order": {"agree": 33, "disagree": 0, "too_close_to_tell": 3}}, "HSE06+rVV10 against r²SCAN+rVV10": {"on_each_member's_sign": {"agree": 9, "disagree": 0}, "on_each_pair's_order": {"agree": 34, "disagree": 0, "too_close_to_tell": 2}, "mean_difference": 0.179, "mean_absolute_difference_as_percent_of_the_mean_size": 6.1, "mean_absolute_difference_in_changes_between_members_as_percent_of_their_mean_size": 7.7}, "rev-vdW-DF2 against r²SCAN+rVV10": {"on_each_member's_sign": {"agree": 9, "disagree": 0}, "on_each_pair's_order": {"agree": 33, "disagree": 0, "too_close_to_tell": 3}, "mean_difference": -0.233, "mean_absolute_difference_as_percent_of_the_mean_size": 7.9, "mean_absolute_difference_in_changes_between_members_as_percent_of_their_mean_size": 12.1}, "RPBE against r²SCAN+rVV10": {"on_each_member's_sign": {"agree": 9, "disagree": 0}, "on_each_pair's_order": {"agree": 33, "disagree": 0, "too_close_to_tell": 3}, "mean_difference": -0.819, "mean_absolute_difference_as_percent_of_the_mean_size": 27.7, "mean_absolute_difference_in_changes_between_members_as_percent_of_their_mean_size": 11.5}}}]}